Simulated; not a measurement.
{"material": "NbB₂ on AlN(0001)", "family": "contacts to nitride semiconductors", "design": {"semiconductor": "AlN", "face": "(0001)", "contact": "NbB2"}, "name": "NbB₂ on AlN(0001)", "semiconductor": "AlN", "semiconductor_face": "(0001)", "contact": "NbB2", "contact_structure": "AlB₂ type", "contact_space_group": "P6/mmm", "spin": "none, so any magnetic order is left out", "terminating_element": null, "segregated_element": null, "method": "Periodic cells of alternating semiconductor and contact, each with two interfaces and its own orientation of the contact, which takes the strain. The learned potential PET-MAD chose each cell's endings and arrangement. Our DFT code then relaxed all but the semiconductor's middle in r²SCAN (PAW, 480 eV). A barrier joins r²SCAN's Fermi level to the bulk's HSE06 band edges through the electrostatic potential in that middle, with spin–orbit coupling in the valence edge. It is the named face's, and the interface energy is the mean of that face's and the opposite one's. The interface energy is against the bulk semiconductor and the strained contact, whose strain energy is the learned potential's, at the chemical potentials given, which are in the middle of any range that is left free, and against the pure element for any added atoms. That with no reservoir has each cell at the potentials that favour it least, of those that the two crystals allow. A relaxation has settled once its forces are under 0.12 eV/Å and the next step promises under 0.03 eV, or once they are under 0.35 eV/Å and two steps have gained under 0.03 eV.", "check_against_measurements": {"summary": "This method failed its comparison with measurements on such contacts. Against published electron barriers of 13 contacts on GaN and AlN, it was 1.16 eV off (root mean square), though studies of n-type and p-type layers differ by more than that among themselves. Within one study, the difference between two contacts was 1.00 eV off, which is worse than the 0.42 eV of predicting none. AlGaN₂, BN, most compounds and interface energies are unchecked. That comparison came before the search was made to favour stoichiometric faces, and a rerun of most of its cases was still worse than predicting none. The calculated gaps of GaN and AlN are 3.15 and 5.61 eV, against a measured 3.43 (Liu et al., MRS Proceedings) and 6.02 (Physical Review B 82, 075208, 2010). So these values are this method's, and aren't known to be a real contact's.", "properties": {}}, "notes": ["with one cell, the barrier is that of the arrangement found, and another search could give a different one", "on this polar face the barrier is rough, as the potential's slope in the semiconductor's middle is followed in a straight line to the face", "every interface is clean and at 0 K; the search lets the outer 3 to 4 Å of each crystal mix, which for a reactive metal can take up most or all of the contact, as that may be only 11 Å thick", "the search is short and can miss the lowest arrangement, and the barriers have no image lowering or band bending", "the k-mesh is shifted to leave out the zone's centre, so states at a band's very edge aren't sampled; a negative barrier means that the Fermi level lies in the band, and its size is rough", "VASP supplied the band edges' small steps from the k-mesh to the true extrema, and the spin–orbit shift", "in choosing the cells, any more or less N than a stoichiometric face has was priced at whichever end of the semiconductor's range of chemical potentials favours it least", "the search could add or remove outer atoms, so the element that meets the contact needn't be the one that usually ends this face"], "electron_barrier_eV": 2.85, "hole_barrier_eV": 2.76, "hse06_band_gap_eV": 5.61, "interface_energy_J_per_m2": 1.85, "interface_energy_with_no_reservoir_J_per_m2": 1.85, "values_are": "means over the cells", "cells_without_a_result": 0, "barrier_standard_error_eV": 0.27, "barrier_standard_error_is": "from the 0.27 eV by which such a contact's cells usually scatter", "chemical_potentials_against_the_elements_eV": {"Al": -1.63, "N": -1.63, "Nb": -1.13, "B": -0.57}, "cells": [{"contact_face": "(0001)", "contact_strains_percent": [0.1, 0.1], "area_angstrom2": 25.1, "formula": "Al27B24N27Nb12", "electron_barrier_eV": 2.85, "hole_barrier_eV": 2.76, "interface_energy_J_per_m2": 1.85, "rough_electron_barrier_at_the_opposite_face_eV": 2.82, "k_mesh": [6, 6, 1], "largest_force_eV_per_angstrom": 0.025, "relaxation_settled": true, "thickest_mixed_layer_angstrom": 0.0, "contact_atoms": 36, "contact_atoms_over_3.6_angstrom_from_the_semiconductors": 27, "structure_from_the_learned_potential": {"lattice_angstrom": [[0.0, 5.38, 0.0], [-4.659, -2.69, 0.0], [1.552, 2.701, 36.522]], "species": ["B", "B", "B", "B", "B", "B", "Nb", "Nb", "Nb", "N", "N", "N", "Al", "Al", "Al", "N", "N", "N", "Al", "Al", "Al", "N", "N", "N", "Al", "Al", "Al", "N", "N", "N", "Al", "Al", "Al", "N", "N", "N", "Al", "Al", "Al", "N", "N", "N", "Al", "Al", "Al", "N", "N", "N", "Al", "Al", "Al", "N", "N", "N", "Al", "Al", "Al", "N", "N", "N", "Al", "Al", "Al", "B", "B", "B", "B", "B", "B", "Nb", "Nb", "Nb", "B", "B", "B", "B", "B", "B", "Nb", "Nb", "Nb", "B", "B", "B", "B", "B", "B", "Nb", "Nb", "Nb"], "cartesian_positions_angstrom": [[-3.102, 1.788, -13.937], [0.004, 1.788, -13.937], [-1.549, -0.902, -13.937], [-3.102, -1.798, -13.935], [0.004, 3.582, -13.935], [-1.549, 0.892, -13.935], [0.006, -0.005, -12.342], [-3.1, -0.005, -12.342], [-1.548, 2.684, -12.342], [-3.103, -0.004, -10.258], [-4.656, 2.686, -10.258], [-1.55, 2.686, -10.258], [-3.104, 1.789, -9.662], [-1.551, 4.479, -9.662], [-4.657, -0.9, -9.662], [-3.105, 1.792, -7.784], [-1.553, -0.898, -7.784], [0.001, 1.791, -7.784], [0.0, -0.002, -7.166], [-3.106, -0.001, -7.166], [-1.553, 2.688, -7.166], [-3.106, -0.001, -5.282], [-0.0, -0.001, -5.282], [-1.553, 2.689, -5.282], [-0.0, 1.792, -4.672], [-1.553, 4.482, -4.672], [-3.106, 1.792, -4.672], [0.0, 1.793, -2.781], [-1.553, 4.483, -2.781], [-3.106, 1.793, -2.781], [-3.106, 0.0, -2.193], [0.0, 0.0, -2.193], [-1.553, 2.69, -2.193], [-3.106, 0.0, -0.294], [0.0, 0.0, -0.294], [-1.553, 2.69, -0.294], [0.0, 1.793, 0.294], [-1.553, 4.483, 0.294], [-3.106, 1.793, 0.294], [0.0, 1.793, 2.193], [-1.553, 4.483, 2.193], [-3.106, 1.793, 2.193], [-3.106, 0.0, 2.781], [0.0, 0.0, 2.781], [-1.553, 2.69, 2.781], [-3.106, -0.0, 4.682], [0.0, 0.001, 4.682], [-1.554, 2.69, 4.682], [-0.0, 1.794, 5.27], [-1.553, 4.483, 5.27], [-3.107, 1.793, 5.27], [-4.659, -0.895, 7.174], [-1.553, -0.895, 7.174], [-3.106, 1.795, 7.174], [-3.106, 0.002, 7.758], [0.0, 0.002, 7.758], [-1.553, 2.692, 7.758], [-3.108, 0.001, 9.67], [0.0, 0.002, 9.67], [-1.554, 2.693, 9.67], [-3.106, 1.795, 10.259], [-0.002, 1.796, 10.259], [-1.553, -0.893, 10.259], [-1.549, 0.899, 12.495], [-4.655, 0.899, 12.495], [-3.102, 3.589, 12.495], [-1.55, 4.486, 12.496], [-3.102, 1.796, 12.496], [-4.656, -0.894, 12.496], [-4.656, -2.684, 14.188], [-3.103, 0.006, 14.188], [-1.55, 2.696, 14.188], [-3.104, 1.798, 15.836], [-4.657, -0.891, 15.836], [-1.551, -0.891, 15.836], [-4.656, 0.902, 15.846], [-1.551, 0.902, 15.846], [-3.104, -1.787, 15.846], [-4.655, -2.683, 17.515], [-1.549, 2.697, 17.515], [-3.102, 0.007, 17.515], [-3.103, 1.799, 19.205], [-4.656, -0.891, 19.205], [-1.55, -0.891, 19.205], [-4.656, 0.903, 19.205], [-1.55, 0.903, 19.205], [-3.103, -1.787, 19.205], [-4.655, -2.683, 20.886], [-1.549, 2.696, 20.886], [-3.102, 0.007, 20.886]]}, "structure_relaxed_in_r2scan": {"lattice_angstrom": [[0.0, 5.38, 0.0], [-4.659, -2.69, 0.0], [1.556, 2.693, 36.395]], "species": ["B", "B", "B", "B", "B", "B", "Nb", "Nb", "Nb", "N", "N", "N", "Al", "Al", "Al", "N", "N", "N", "Al", "Al", "Al", "N", "N", "N", "Al", "Al", "Al", "N", "N", "N", "Al", "Al", "Al", "N", "N", "N", "Al", "Al", "Al", "N", "N", "N", "Al", "Al", "Al", "N", "N", "N", "Al", "Al", "Al", "N", "N", "N", "Al", "Al", "Al", "N", "N", "N", "Al", "Al", "Al", "B", "B", "B", "B", "B", "B", "Nb", "Nb", "Nb", "B", "B", "B", "B", "B", "B", "Nb", "Nb", "Nb", "B", "B", "B", "B", "B", "B", "Nb", "Nb", "Nb"], "cartesian_positions_angstrom": [[-3.109, 1.794, -13.924], [-0.003, 1.794, -13.924], [-1.556, -0.896, -13.924], [-3.111, -1.791, -13.92], [-0.005, 3.589, -13.92], [-1.558, 0.899, -13.92], [-0.002, 0.001, -12.334], [-3.108, 0.001, -12.334], [-1.555, 2.691, -12.334], [-3.106, 0.0, -10.218], [-4.659, 2.69, -10.218], [-1.553, 2.69, -10.218], [-3.106, 1.793, -9.661], [-1.553, 4.483, -9.661], [-4.659, -0.897, -9.661], [-3.106, 1.793, -7.757], [-1.553, -0.897, -7.757], [0.0, 1.793, -7.757], [0.0, -0.0, -7.17], [-3.106, -0.0, -7.17], [-1.553, 2.69, -7.17], [-3.106, -0.0, -5.269], [0.0, -0.0, -5.269], [-1.553, 2.69, -5.269], [0.0, 1.793, -4.681], [-1.553, 4.483, -4.681], [-3.106, 1.793, -4.681], [0.0, 1.793, -2.781], [-1.553, 4.483, -2.781], [-3.106, 1.793, -2.781], [-3.106, 0.0, -2.193], [0.0, 0.0, -2.193], [-1.553, 2.69, -2.193], [-3.106, 0.0, -0.294], [0.0, 0.0, -0.294], [-1.553, 2.69, -0.294], [0.0, 1.793, 0.294], [-1.553, 4.483, 0.294], [-3.106, 1.793, 0.294], [0.0, 1.793, 2.193], [-1.553, 4.483, 2.193], [-3.106, 1.793, 2.193], [-3.106, 0.0, 2.781], [0.0, 0.0, 2.781], [-1.553, 2.69, 2.781], [-3.105, 0.0, 4.682], [0.001, 0.0, 4.682], [-1.552, 2.69, 4.682], [0.001, 1.793, 5.27], [-1.552, 4.483, 5.27], [-3.105, 1.793, 5.27], [-4.657, -0.896, 7.171], [-1.551, -0.896, 7.171], [-3.104, 1.794, 7.171], [-3.104, 0.0, 7.76], [0.002, 0.0, 7.76], [-1.551, 2.69, 7.76], [-3.103, 0.0, 9.66], [0.003, 0.0, 9.66], [-1.55, 2.69, 9.66], [-3.103, 1.793, 10.259], [0.003, 1.793, 10.259], [-1.55, -0.896, 10.259], [-1.552, 0.9, 12.495], [-4.658, 0.9, 12.495], [-3.105, 3.59, 12.495], [-1.554, 4.487, 12.494], [-3.106, 1.798, 12.494], [-4.66, -0.892, 12.494], [-4.661, -2.684, 14.173], [-3.108, 0.006, 14.173], [-1.555, 2.695, 14.173], [-3.112, 1.801, 15.802], [-4.666, -0.888, 15.802], [-1.56, -0.888, 15.802], [-4.656, 0.899, 15.818], [-1.55, 0.899, 15.818], [-3.103, -1.79, 15.818], [-4.662, -2.684, 17.477], [-1.556, 2.696, 17.477], [-3.109, 0.006, 17.477], [-3.111, 1.801, 19.138], [-4.664, -0.889, 19.138], [-1.558, -0.889, 19.138], [-4.658, 0.901, 19.128], [-1.552, 0.901, 19.128], [-3.105, -1.789, 19.128], [-4.661, -2.684, 20.758], [-1.555, 2.696, 20.758], [-3.108, 0.006, 20.758]]}}], "run_times": ["structure search with the learned potential PET-MAD, 2 runs (90 to 209 atoms): 374 to 1,000 s each on 16 vCPUs (AMD EPYC, Intel Xeon).", "r²SCAN relaxation in our DFT code (90 atoms): 123 s on 16 vCPUs (Intel Xeon).", "r²SCAN single point in our DFT code (90 atoms): 218 s on 16 vCPUs (Intel Xeon)."]}